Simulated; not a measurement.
{"formula": "FePd6Ag", "space_group": "P4/mmm", "property": "magnetic moments under pressure", "method": {"name": "r²SCAN, from cells of slightly less and more volume with the shape and atoms relaxed, at 0 K", "program": "dft", "known_error": "In our tests of r²SCAN on three strongly magnetic metals, the net moment's fall with pressure was within 12% of the measured one in two of them, but three times too small in YFe₂, and in 29 crystals whose d ln m/d ln V was 1 or more, another meta-GGA found no magnetic order in half, and typically differed by a factor of two in the rest."}, "notes": ["The remaining notes are on the crystal's structure and ground state.", "r²SCAN puts the magnetic metals Cr, Fe and Co too low in energy beside many of their compounds, so one that has been made can seem unstable, most of all where that element is among its competing phases.", "r²SCAN can give a metal moments that are too large, or that the real one lacks, and can choose the wrong order."], "values": {"log_moment_slope_with_log_volume": 0.25, "hydrostatic_bulk_modulus_GPa": 170}, "structure": {"cell": {"a": 3.917, "c": 7.78}, "sites": [["Fe", "1a", 0, 0, 0], ["Pd", "1c", 0.5, 0.5, 0], ["Pd", "1d", 0.5, 0.5, 0.5], ["Pd", "4i", 0, 0.5, 0.2383], ["Ag", "1b", 0, 0, 0.5]], "relaxed_in": "r²SCAN", "starting_structure": "a calculated one from the Alexandria database"}, "ground_state": {"method": "r²SCAN", "program": "dft", "energy_above_hull_meV_per_atom": 21, "magnetic_order": "ferromagnetic"}, "notes_on_the_results": {"notes": ["With 2% less and more volume (steps of 0.02 in ln V), and the shape and atoms relaxed, in the same magnetic order, the pressure changes by +3.58 and −3.21 GPa, which is a bulk modulus of 170 GPa. Each 1% of volume changes a by 0.33% and c by 0.35%.", "The integral of the spin density's size, which is 0.73 μB per atom, changes by −0.54% when squeezed and by +0.45% when stretched, so d ln m/d ln V is 0.25. The net moment changes by −0.024 and +0.020 μB per formula unit."]}, "run_times": {"this_property": ["r²SCAN relaxation in a fixed cell, 7 runs (8 atoms, 810 k-points, spin-polarised): from 9 s (1 step) to 22 s (3 steps) on 16 vCPUs, summing to 1.7 min."]}}